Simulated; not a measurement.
{"material": "amorphous SiO₂/largely crystalline HfO₂ with an oxide layer of 50% Po and 50% Y, at 3.6×10¹⁴ cations/cm²", "family": "thinner and thicker dipole layers between amorphous silica and largely crystalline hafnia", "design": {"dopant": "Y", "codopant": "Po", "share": 50, "cations": 4}, "added_cations_1e14_per_cm2": {"Po": 1.81, "Y": 1.81}, "method": "Learned potentials made this structure. NEP89 quenched the two films, and PET-MAD relaxed them, and then, with every mass set to 25 u, melted the middle of the stack at 5000 K, held it at 3200 K for 4.5 ps, cooled it to 1400 K in 9 ps and then to 100 K, and relaxed it. r²SCAN at 500 eV (PAW, Γ point, dipole correction) then relaxed it for up to 12 steps, towards 0.12 eV/Å. Atoms tagged 0 stayed where the potentials put them, and those tagged 2 moved as one body. The undoped stacks' and crystalline oxides' values were calculated beforehand in the DFT code, with the same PAW files. A threshold shift is the vacuum step of a blank, which is the same stack with a layer of HfO₂, less this stack's. The blank's layer has as many cations as this one. What HSE06 adds to the blank is taken from a blank with eight. No cell was tested for whether bonds still join the silica to the hafnia.", "check_against_measurements": "At this dose the method failed its check. With La, Al and Y, mean shifts from the blank were 0.165 V off, where predicting no shift gives 0.166, though the three came out in the measured order. From the stack with no layer, which wasn't the check's zero, they were 0.05 V off. The measured values were interpolated or scaled from other doses, and the other elements and quantities are unchecked at this one. No measured shift was compared for Po. Measured with Y alone, in other stacks: −0.14 V for 0.1 nm of its oxide, and −0.22 V for 0.7 nm (Zheng et al., IEEE Transactions on Electron Devices, 2022).", "limits": "There is no silicon channel, gate metal or fixed charge, and the layer was put at the interface by hand. The potentials have no explicit long-range electrostatics. PET-MAD's energies favour large dipoles more than r²SCAN's do, so it probably exaggerates differences between layers. The slab's free faces can set its gap. The melt's height is fixed by an assumed volume for each oxide, which the added thickness mostly repeats.", "note": "This is one small glass. Its step scatters from glass to glass by 0.6 to 1.2 V, depending on the layer, so only the mean of many is a prediction. A state's shares are as the DFT code divides it among the atoms, and another division would give other shares.", "zero_of_the_shifts": "The blank only adds HfO₂ to HfO₂, which should shift nothing, yet its vacuum step lies 0.21 ± 0.05 V from that of the stack with no layer, for an unknown cause. So the zero of these shifts is unsure by about that much, and those from the blank were mostly more negative than the measured ones.", "threshold_shift_of_all_cells_V": {"mean": -0.517, "standard_error": 0.073, "cells": 127, "mean_from_the_stack_with_no_layer": -0.297}, "r2SCAN": {"vacuum_step_hafnia_less_silica_eV": -0.766, "slab_gap_eV": 3.279, "highest_filled_state_shares": {"O": 0.95, "Si": 0.0, "Hf": 0.05, "Po": 0.0, "Y": 0.0}, "lowest_empty_state_shares": {"O": 0.46, "Si": 0.04, "Hf": 0.02, "Po": 0.48, "Y": 0.0}, "threshold_shift_V": -1.225, "largest_force_left_eV_per_angstrom": 0.095, "dopants": {"Po": {"effective_coordination_number": 2.98, "oxygen_bond_angstrom": 2.001, "share_of_its_oxygens_on_Si": 0.33, "share_of_its_oxygens_on_Hf": 0.67}, "Y": {"effective_coordination_number": 5.1, "oxygen_bond_angstrom": 2.292, "share_of_its_oxygens_on_Si": 0.33, "share_of_its_oxygens_on_Hf": 0.89}}, "Si_O_Si_bridges": 43, "oxygens_on_one_Si": 10, "O_O_bonds": 0}, "structure_from_the_learned_potentials": {"cell_angstrom": [10.5, 10.5, 28.0], "elements": "O O O Si O O O Si Si Si O O O O Si O O O O O O O O O O Si Si O O O Si Si O Si O O Si O O O Si Si Si O Si O O Si O O O O O O O O Si O Si O O Si Si O Si O Si Si O Si O O O Hf O O Hf O O Hf O O O Hf O O Hf Hf Hf O O Hf Hf O O O Hf Hf O O O O O O O Hf O Hf Hf Hf O O O O O O O Hf O O Hf O O Hf O Hf O O O Hf Hf O Hf O O O O O O O O Hf Hf O Po O O Y Po O O O O O Y", "tags": "10011101101011011000001010011010111000100000101001110010001011000011011122122111111212222111221121222212211112121222111122112111111121211222212111111111111", "positions_angstrom": [[6.999, 0.891, 11.736], [8.244, 7.063, 5.141], [1.873, 1.411, 6.96], [2.77, 5.117, 11.098], [2.337, 10.424, 12.28], [2.562, 6.379, 10.098], [1.326, 9.439, 7.229], [7.202, 6.136, 10.957], [9.845, 2.61, 9.631], [7.905, 9.722, 8.436], [10.31, 3.651, 15.38], [9.821, 8.393, 6.419], [8.408, 6.962, 11.694], [1.377, 5.117, 11.889], [4.308, 3.884, 6.349], [9.601, 4.267, 12.757], [5.45, 3.458, 10.194], [9.495, 9.501, 8.766], [7.973, 9.884, 5.226], [5.726, 4.216, 5.626], [7.394, 2.097, 5.493], [3.8, 10.243, 7.454], [1.896, 0.754, 14.996], [7.485, 3.846, 7.542], [7.504, 5.943, 9.372], [7.238, 3.66, 5.93], [0.405, 1.994, 6.709], [0.483, 2.937, 10.708], [6.879, 4.785, 11.807], [1.698, 5.361, 7.696], [5.14, 7.833, 12.264], [2.68, 9.256, 8.077], [2.878, 3.86, 10.105], [3.257, 9.769, 11.079], [9.022, 1.41, 10.349], [7.784, 0.582, 7.555], [1.443, 4.853, 6.166], [3.001, 4.612, 5.655], [5.322, 2.797, 12.786], [8.394, 4.509, 5.151], [8.338, 4.94, 8.4], [3.43, 1.327, 7.35], [1.965, 6.646, 8.635], [0.536, 7.417, 8.692], [6.165, 10.203, 11.077], [4.382, 4.26, 7.953], [9.168, 4.072, 9.46], [0.031, 8.687, 7.822], [7.431, 8.528, 7.398], [2.42, 9.636, 9.678], [3.698, 8.318, 11.661], [6.964, 9.703, 9.734], [0.649, 3.451, 6.073], [0.347, 5.81, 5.362], [4.625, 0.087, 10.752], [4.195, 2.248, 6.262], [9.213, 5.822, 5.677], [9.158, 5.789, 7.304], [5.47, 3.947, 11.743], [9.852, 1.128, 5.829], [0.121, 7.522, 13.62], [0.49, 3.738, 12.135], [8.248, 0.815, 6.002], [3.086, 7.684, 8.017], [8.273, 8.459, 5.982], [10.147, 2.132, 8.105], [2.674, 10.326, 13.898], [4.151, 3.374, 9.27], [3.798, 1.894, 8.822], [8.623, 0.887, 11.849], [1.379, 2.794, 13.081], [5.811, 6.941, 11.078], [9.25, 1.06, 20.583], [5.327, 9.897, 21.284], [0.773, 2.902, 19.018], [4.053, 2.754, 22.482], [5.526, 6.217, 20.971], [0.327, 9.677, 18.615], [9.55, 7.958, 20.064], [0.103, 4.128, 17.368], [10.119, 1.135, 16.858], [5.964, 7.901, 16.326], [0.452, 6.083, 16.585], [2.946, 7.78, 22.228], [2.347, 5.271, 14.53], [1.158, 4.43, 20.789], [5.42, 2.684, 20.941], [7.88, 1.017, 22.12], [0.489, 6.426, 20.771], [3.401, 9.201, 17.383], [1.843, 3.216, 16.838], [2.024, 3.31, 14.862], [2.706, 4.433, 22.091], [3.507, 9.735, 22.677], [8.917, 3.851, 20.299], [7.338, 6.83, 19.965], [0.088, 2.628, 21.048], [2.844, 3.233, 18.636], [6.125, 8.166, 21.773], [6.975, 6.005, 22.469], [3.912, 4.337, 20.446], [6.44, 4.403, 20.564], [8.176, 9.5, 17.592], [8.84, 9.538, 22.082], [1.252, 8.375, 21.319], [1.505, 7.045, 15.111], [8.944, 1.776, 13.115], [4.44, 8.888, 15.61], [8.1, 5.108, 18.867], [8.101, 7.639, 21.643], [5.65, 9.483, 19.177], [9.249, 2.687, 22.601], [4.797, 2.422, 18.709], [1.575, 2.763, 22.654], [1.676, 6.189, 22.532], [1.23, 0.771, 21.113], [3.439, 6.996, 16.133], [3.367, 7.01, 18.221], [2.969, 5.098, 18.072], [10.049, 5.607, 18.938], [10.337, 9.867, 20.52], [3.98, 7.807, 20.57], [0.725, 8.588, 16.375], [4.483, 0.415, 18.255], [6.264, 0.074, 22.859], [8.638, 3.376, 14.3], [8.307, 6.789, 17.613], [8.59, 3.748, 17.534], [5.349, 0.264, 16.497], [10.254, 7.615, 17.928], [1.254, 0.009, 16.974], [9.204, 9.853, 12.105], [8.012, 4.331, 21.967], [5.287, 6.581, 18.711], [6.543, 0.956, 20.555], [4.013, 3.253, 15.198], [6.803, 4.124, 14.72], [6.774, 2.77, 22.45], [9.405, 6.063, 21.979], [3.93, 0.958, 20.606], [4.131, 6.045, 22.49], [6.761, 8.047, 18.088], [2.805, 1.154, 22.252], [2.595, 1.077, 18.052], [10.104, 8.049, 11.794], [2.561, 8.771, 14.435], [6.146, 9.106, 12.262], [5.59, 1.866, 14.693], [8.188, 1.073, 17.385], [4.291, 10.495, 14.139], [7.719, 1.649, 15.497], [4.149, 5.02, 12.007], [1.492, 7.186, 19.004], [4.986, 7.292, 13.772], [4.76, 5.316, 14.838]]}, "structure_after_r2SCAN": {"cell_angstrom": [10.5, 10.5, 28.0], "elements": "O O O Si O O O Si Si Si O O O O Si O O O O O O O O O O Si Si O O O Si Si O Si O O Si O O O Si Si Si O Si O O Si O O O O O O O O Si O Si O O Si Si O Si O Si Si O Si O O O Hf O O Hf O O Hf O O O Hf O O Hf Hf Hf O O Hf Hf O O O Hf Hf O O O O O O O Hf O Hf Hf Hf O O O O O O O Hf O O Hf O O Hf O Hf O O O Hf Hf O Hf O O O O O O O O Hf Hf O Po O O Y Po O O O O O Y", "tags": "10011101101011011000001010011010111000100000101001110010001011000011011122122111111212222111221121222212211112121222111122112111111121211222212111111111111", "positions_angstrom": [[7.083, 0.889, 11.78], [8.244, 7.063, 5.141], [1.873, 1.411, 6.96], [2.805, 5.136, 11.084], [2.421, 10.51, 12.238], [2.58, 6.397, 10.086], [1.326, 9.439, 7.229], [7.228, 6.162, 10.948], [9.867, 2.62, 9.63], [7.905, 9.722, 8.436], [10.5, 3.721, 15.325], [9.821, 8.393, 6.419], [8.447, 6.988, 11.67], [1.398, 5.164, 11.854], [4.308, 3.884, 6.349], [9.651, 4.259, 12.718], [5.48, 3.473, 10.17], [9.495, 9.501, 8.766], [7.973, 9.884, 5.226], [5.726, 4.216, 5.626], [7.394, 2.097, 5.493], [3.8, 10.243, 7.454], [2.079, 0.901, 14.938], [7.485, 3.846, 7.542], [7.519, 5.956, 9.361], [7.238, 3.66, 5.93], [0.405, 1.994, 6.709], [0.532, 2.964, 10.67], [6.895, 4.817, 11.795], [1.698, 5.361, 7.696], [5.174, 7.856, 12.231], [2.68, 9.256, 8.077], [2.899, 3.873, 10.099], [3.319, 9.818, 11.05], [9.069, 1.418, 10.36], [7.784, 0.582, 7.555], [1.443, 4.853, 6.166], [3.001, 4.612, 5.655], [5.341, 2.79, 12.729], [8.394, 4.509, 5.151], [8.338, 4.94, 8.4], [3.43, 1.327, 7.35], [1.965, 6.646, 8.635], [0.536, 7.417, 8.692], [6.225, 10.232, 11.095], [4.382, 4.26, 7.953], [9.18, 4.077, 9.452], [0.031, 8.687, 7.822], [7.431, 8.528, 7.398], [2.445, 9.653, 9.674], [3.733, 8.358, 11.638], [7.002, 9.712, 9.751], [0.649, 3.451, 6.073], [0.347, 5.81, 5.362], [4.696, 0.117, 10.726], [4.195, 2.248, 6.262], [9.213, 5.822, 5.677], [9.158, 5.789, 7.304], [5.498, 3.965, 11.721], [9.852, 1.128, 5.829], [0.236, 7.565, 13.571], [0.549, 3.762, 12.097], [8.248, 0.815, 6.002], [3.086, 7.684, 8.017], [8.273, 8.459, 5.982], [10.147, 2.132, 8.105], [2.819, 10.44, 13.837], [4.168, 3.371, 9.271], [3.798, 1.894, 8.822], [8.711, 0.877, 11.864], [1.494, 2.86, 13.02], [5.838, 6.975, 11.039], [9.458, 1.168, 20.495], [5.534, 10.004, 21.196], [0.96, 3.019, 18.933], [4.26, 2.862, 22.394], [5.734, 6.325, 20.883], [0.544, 9.792, 18.537], [9.754, 8.072, 19.977], [0.291, 4.242, 17.301], [10.358, 1.233, 16.776], [6.127, 8.054, 16.251], [0.609, 6.186, 16.505], [3.154, 7.887, 22.14], [2.518, 5.34, 14.496], [1.366, 4.538, 20.7], [5.628, 2.792, 20.853], [8.088, 1.125, 22.031], [0.696, 6.534, 20.683], [3.52, 9.345, 17.315], [2.05, 3.397, 16.776], [2.179, 3.351, 14.802], [2.914, 4.541, 22.003], [3.715, 9.842, 22.588], [9.116, 3.954, 20.212], [7.547, 6.936, 19.872], [0.295, 2.736, 20.96], [3.049, 3.365, 18.563], [6.333, 8.273, 21.685], [7.182, 6.112, 22.381], [4.12, 4.445, 20.358], [6.648, 4.51, 20.476], [8.418, 9.585, 17.564], [9.048, 9.646, 21.994], [1.459, 8.482, 21.23], [1.664, 7.132, 15.052], [9.072, 1.759, 13.124], [4.587, 9.012, 15.541], [8.275, 5.208, 18.789], [8.309, 7.746, 21.555], [5.833, 9.599, 19.074], [9.456, 2.795, 22.513], [5.007, 2.546, 18.615], [1.783, 2.871, 22.565], [1.884, 6.296, 22.444], [1.438, 0.879, 21.025], [3.592, 7.13, 16.079], [3.551, 7.148, 18.175], [3.204, 5.236, 17.992], [10.219, 5.718, 18.855], [10.545, 9.975, 20.432], [4.187, 7.915, 20.482], [0.885, 8.68, 16.295], [4.659, 0.548, 18.18], [6.471, 0.182, 22.771], [8.792, 3.375, 14.314], [8.473, 6.871, 17.504], [8.765, 3.842, 17.456], [5.481, 0.368, 16.413], [10.408, 7.72, 17.844], [1.489, 0.072, 16.919], [9.306, 9.839, 12.063], [8.22, 4.438, 21.878], [5.49, 6.696, 18.622], [6.751, 1.063, 20.467], [4.168, 3.325, 15.16], [6.939, 4.086, 14.68], [6.981, 2.877, 22.361], [9.612, 6.171, 21.891], [4.137, 1.065, 20.517], [4.339, 6.153, 22.402], [6.948, 8.151, 18.004], [3.013, 1.261, 22.164], [2.788, 1.24, 17.963], [10.155, 8.033, 11.77], [2.69, 8.896, 14.392], [6.19, 9.118, 12.257], [5.763, 1.961, 14.662], [8.472, 1.147, 17.368], [4.435, 10.592, 14.054], [7.907, 1.67, 15.519], [4.188, 5.044, 11.967], [1.673, 7.296, 18.911], [5.04, 7.312, 13.733], [4.839, 5.402, 14.891]]}, "run_times": ["melt and quench of 2 cells with the learned potential PET-MAD, 64 runs (155 atoms): 2,011 to 4,575 s each on 4 vCPUs (AMD EPYC, Intel Xeon).", "r²SCAN relaxation, 128 runs (155 atoms): 317 to 1,698 s each on 16 vCPUs (AMD EPYC, Intel Xeon).", "HSE06 single point, 4 runs (155 atoms): 602 to 861 s each on 16 vCPUs (AMD EPYC)."]}